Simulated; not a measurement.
{"formula": "PuTcB4", "space_group": "Pbam", "property": "orbital make-up of the electronic states", "method": {"name": "r²SCAN, with Löwdin's projections of the states", "program": "our DFT code", "known_error": "In our tests on 61 crystals, our DFT code and VASP agreed within 0.05 eV on a centre and 1 point on a share nine times in ten, but another choice of orbitals often changes a share by 10 to 60% of itself, and typically moves a centre by 0.1 eV, or by 0.3 for an early metal's d and 0.7 for a metal's p."}, "notes": ["Our DFT code projects the states on free atoms' orbitals, made orthogonal by Löwdin's method, and our own script averages over energy, so counts and shares are approximate.", "A shell's centre is the mean energy of the middle 80% of its filled states, over all its element's atoms, and its marks are the means around their 10% and 90% points. Its count includes its share of the bonds, so a formally empty shell has one too.", "Energies are from the Fermi level, and states are counted down to −12 eV, or −17 for Pu 6d and B 2p. A shell may have gaps between its marks, so its centre is a mean and needn't be a level. Weight in a distant band can pull a mark far out, and the centre too.", "In reality the 5f states of Pu are much changed by spin–orbit coupling and by correlation, which are left out, so their figures are only a rough guide.", "Densities of states are of both spins, and are converged to about 5%, except beside narrow peaks and in dips. Those at the Fermi level are averaged over about 0.1 eV, so beside a steep edge they take in its tail.", "The rest of the states lies in shells that aren't named, such as most elements' outer s, or in no orbital, as between the atoms. Most metals' empty p shells aren't projected on, so their neighbours' counts and shares take in part of that weight.", "The d shell of Pu is wide enough to take in part of the neighbours' states, so its weight in the filled states and at the Fermi level can be too high.", "The remaining notes are on the crystal's structure and ground state.", "A partly filled 5f shell has several states in r²SCAN, and a calculation can end in one that is up to 0.1 eV per atom above the lowest, with another gap and another ranking of the magnetic orders. In our tests, r²SCAN's volumes for metals with moments on plutonium ran from 6% too small to 10% too large.", "The ground state's moments on plutonium are the spins alone, without the orbital moments that spin–orbit coupling brings. The real moments on plutonium, and their order, may be quite different, and in many such metals they vanish.", "DFT can miss strong correlation in the 5f bands of plutonium, so the real states at the Fermi level may be quite different.", "r²SCAN can give a metal moments that are too large, or that the real one lacks, and can choose the wrong order."], "structure": {"cell": {"a": 5.971, "b": 11.562, "c": 3.613}, "sites": [["Pu", "4g", 0.1252, 0.1506, 0], ["Tc", "4g", 0.1331, 0.4095, 0], ["B", "4h", 0.0235, 0.6915, 0.5], ["B", "4h", 0.1126, 0.5469, 0.5], ["B", "4h", 0.1372, 0.9688, 0.5], ["B", "4h", 0.2129, 0.8151, 0.5]], "relaxed_in": "r²SCAN", "starting_structure": "a calculated one from the Materials Project"}, "values": {"filled_shells": {"Pu 6d": {"electrons_per_atom": 2.4, "centre_eV": -4.38, "lower_mark_eV": -10.3, "upper_mark_eV": -1.0}, "Pu 5f": {"electrons_per_atom": 5.1, "centre_eV": -1.27, "lower_mark_eV": -2.8, "upper_mark_eV": -0.3}, "Tc 4d": {"electrons_per_atom": 5.8, "centre_eV": -2.87, "lower_mark_eV": -6.7, "upper_mark_eV": -0.5}, "B 2p": {"electrons_per_atom": 2.3, "centre_eV": -4.37, "lower_mark_eV": -9.1, "upper_mark_eV": -1.6}}, "states_at_the_fermi_level_per_eV_per_atom": 0.52, "mean_states_per_eV_per_atom_in_ranges_from_the_fermi_level": {"−1.5 to 0 eV": 0.71, "−0.3 to 0 eV": 0.52, "0 to 0.3 eV": 0.54, "0 to 1.5 eV": 0.48}, "shares_at_the_fermi_level_percent": {"Pu 5f": 60, "Tc 4d": 22, "B 2p": 10, "Pu 6d": 6, "the rest": 2}, "states_at_the_fermi_level_per_eV_per_atom_of_its_element": {"Pu 6d": 0.19, "Pu 5f": 1.88, "Tc 4d": 0.69, "B 2p": 0.081}}, "ground_state": {"method": "r²SCAN", "program": "our DFT code", "energy_above_hull_meV_per_atom": 0, "magnetic_order": "antiferromagnetic"}, "notes_on_the_results": {"notes": ["Within 1.5 eV of the Fermi level the density of states, per eV and atom and averaged over about 0.1 eV, is highest (1.03) at −1.35 eV. It stays above half of that from −2.48 to −0.73 eV, which reaches beyond those 1.5 eV. Within 1.5 eV of the Fermi level it is lowest (0.30) at +0.35 eV."]}, "run_times": {"this_property": ["Our DFT code, r²SCAN single point with density of states (48 atoms, 90 k-points, 594-point k-mesh for the density of states, spin-polarised): 4.7 min on 16 vCPUs (AMD EPYC)."]}}